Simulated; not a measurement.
{"formula": "RbRuF5", "space_group": "C2/c", "property": "effective masses", "method": {"name": "r²SCAN without spin–orbit coupling or phonons, as the bare bands' conductivity masses, averaged over each edge's carriers at 300 K", "program": "The DFT code and BoltzTraP2 26.3.1"}, "notes": ["A carrier's mass is the harmonic mean over directions.", "The distance to the next band is the least at one k-point, among the states within 0.1 eV of the edge.", "The moments are held in their order, which a real crystal may have lost at 300 K. Another order, even of nearly the same energy, can halve or double a heavy mass.", "Values are capped at 50 mₑ. A heavier mass is only rough, and the interpolation's noise can make it far too light.", "Coordinates of k are in the reciprocal axes of the conventional cell.", "The remaining notes are on the crystal's structure and ground state.", "r²SCAN can choose the wrong magnetic order, or give one to a crystal that really has none."], "caution": "Some of these results are doubtful; see the notes after them.", "structure": {"cell": {"a": 7.92, "b": 7.772, "c": 7.519, "beta": 93.48}, "sites": [["Rb", "4e", 0, 0.5362, 0.25], ["Ru", "4a", 0, 0, 0], ["F", "4e", 0, -0.0854, 0.25], ["F", "8f", 0.0674, 0.2293, 0.0663], ["F", "8f", 0.2307, 0.0556, 0.4947]], "relaxed_in": "r²SCAN", "starting_structure": "a calculated one from the Alexandria database"}, "values": {"electron_mass_mₑ": "over 50", "electron_masses_by_direction_mₑ": {"along c": 19, "normal to the bc plane": "over 50", "along b": "over 50"}, "electron_density_of_states_mass_mₑ": 26, "effective_density_of_conduction_states_at_300_K_per_cm3": 3.3e+21, "conduction_bottom_at": "zone-boundary point k = (0.5, 0.5, −0.5)", "distance_to_the_next_conduction_band_of_its_spin_eV": 0.31, "hole_mass_mₑ": 9.9, "hole_masses_by_direction_mₑ": {"along c": 3.4, "along b": "over 50", "normal to the bc plane": "over 50"}, "hole_density_of_states_mass_mₑ": 17, "effective_density_of_valence_states_at_300_K_per_cm3": 1.8e+21, "valence_top_at": "zone-boundary point k = (0, 0, 0.5)", "distance_to_the_next_valence_band_of_its_spin_eV": 0.71}, "ground_state": {"method": "r²SCAN", "program": "dft", "energy_above_hull_meV_per_atom": 29, "magnetic_order": "antiferromagnetic"}, "notes_on_the_results": {"notes": ["Electrons, whose edge lies at the zone-boundary point k = (0.5, 0.5, −0.5): 19.1 mₑ along c, 340 normal to the bc plane and 1700 along b, with a harmonic mean of 54. Their density-of-states mass, with all bands and valleys, is 25.6 mₑ. At the edge's own wavevector, the next band of its spin lies 0.48 eV higher. Among the states within 0.1 eV of the edge, that vertical distance falls to about 0.31 eV.", "Holes, whose edge lies at the zone-boundary point k = (0, 0, 0.5): 3.38 mₑ along c, 120 along b and 1700 normal to the bc plane, with a harmonic mean of 9.85. Their density-of-states mass, with all bands and valleys, is 17.1 mₑ. At the edge's own wavevector, the next band of its spin lies 0.75 eV lower. Among the states within 0.1 eV of the edge, that vertical distance falls to about 0.71 eV.", "The gap of these bands, 0.72 eV, is well under HSE06's, 2.52, so their edges may be other states than the real ones, or have other shapes.", "The remaining notes are on the crystal's structure and ground state.", "The crystal's relaxation moved far from the starting structure.", "The crystal lies 29 meV per atom above another structure of this formula, one built by analogy in space group P2_12_12_1.", "Against the structure on which the magnetic orders were first compared, the lowest one's relaxation shifts atoms by up to 0.09 Å.", "Without a U, the gap in r²SCAN of a compound with moments on an open d shell can be several times too narrow.", "The ground state leaves out spin–orbit coupling, which is strong on Ru, and can change or remove the moments, and with them the order and any gap."], "on_the_method": {"known_error": "We have no test on magnets or on bands as narrow as its electrons' and holes', whose masses depend strongly on the functional, and whose real carriers often hop as small polarons."}}, "run_times": {"this_property": ["r²SCAN single point with band energies, 4 runs (14 atoms, 192 k-points, spin-polarised): from 24 s (bands at 132 k-points) to 91 s (bands at 320 k-points) on 16 vCPUs (Intel Xeon), summing to 3.9 min.", "BoltzTraP2, band interpolation and Boltzmann transport (14 atoms, 6 bands, 397 irreducible k-points): 4 s on 4 vCPUs (Intel Xeon).", "Together these used 63 vCPU-minutes."]}}